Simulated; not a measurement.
{"material": "amorphous Ga₂₇Sb₁₀Ge₈Te₅₅", "family": "selector and phase-change alloys", "design": {"base": "Te", "second": "Ge", "second_percent": 8, "third": "Ga", "third_percent": 27, "fourth": "Sb", "fourth_percent": 10}, "nominal_atomic_percent": {"Ga": 27.0, "Ge": 8.0, "Sb": 10.0, "Te": 55.0}, "method": "One cell of this glass, which learned potentials quenched from the melt and DFT then relaxed. One cell's values scatter about the glass's. The melts were cooled under a load, which was chosen to bring six trial glasses near their measured densities. So fast a quench leaves more disorder than a real glass has, and the composition may really crystallise or unmix. VASP then calculated the cells in r²SCAN+rVV10 at one k-point, without spin. A cell counts as relaxed if no force is over 0.15 eV/Å. A learned potential proposes how the ions follow a strain or a field, and directions in which it slides are pinned. That can leave one cell's modulus a fifth too high. The moduli are Voigt's averages, an upper bound. Neighbours are counted within 0.4 Å of the sum of their covalent radii but not across four-membered rings, and their means are over the atoms. The mean bond length averages each kind of bond's median. The formation energy is from the elements' crystals and molecules, whose runs had their own cutoff and k-meshes, with no correction. The electrons' responses are plain r²SCAN's. The spectrum is of independent electrons on a finer mesh, with the empty bands raised by HSE06's shift. Tauc's line is fitted where α is 100,000 to 400,000 per cm. The index is at 1550 nm, from that spectrum alone. The index leaves out the defects' absorption, below the Tauc gap or under 0.25 eV in r²SCAN. A nearly gapless cell's index can be a fifth from the others'.", "check_against_measurements": {"summary": "Against measurements on chalcogenide films and glasses, this method's mean error, and its root-mean-square error in a change, were: density 3% low and 4% (32 cases, and 1 with no value); Young's modulus 14% low and 20% (32 cases); index 7% high and 11% (18 cases); dielectric constant κ 4% high and 24% (8 cases, and 2 with no value); Tauc gap 22% low and 29% (27 cases). Over amorphous materials of all sorts, they were 1% high and 2% for 50 bond lengths, and 1% high and 13% for 53 coordination numbers. Between like materials the Tauc gap did no better than predicting no change. There were too few cases to judge dielectric constant κ. No formation energy or thermal conductivity was compared.", "properties": {"density": {"bar": "met", "least_change_taken_as_resolved": "10%"}, "Young's modulus": {"bar": "missed, with an error in a change of 20%, against a bar of 13% and 44% for predicting no change", "least_change_taken_as_resolved": "22%"}, "refractive index": {"bar": "missed, with an error in a change of 11%, against a bar of 3.5% and 22% for predicting no change", "least_change_taken_as_resolved": "13%"}, "mean bond length": {"bar": "missed, with an error in a change of 2.7% among films, against a bar of 2% and 22% for predicting no change", "least_change_taken_as_resolved": "4%"}, "mean coordination number": {"bar": "missed, with an error in a change of 13% (15% among films), against a bar of 10% and 69% for predicting no change", "least_change_taken_as_resolved": "17%"}}, "failed": {"Tauc gap, between like materials": "an error in a change of 29%, against a bar of 9% and 24% for predicting no change"}}, "atoms_in_the_cell": {"Ga": 26, "Ge": 8, "Sb": 10, "Te": 54}, "density_g_per_cm3": 5.521, "youngs_modulus_gpa": 26.453, "mean_coordination": 3.102, "mean_bond_length_angstrom": 2.699, "formation_energy_ev_per_atom": -0.161, "static_dielectric_constant": 18.462, "refractive_index": 4.066, "tauc_gap_ev": 0.704, "bulk_modulus_gpa": 21.229, "shear_modulus_gpa": 10.235, "electronic_dielectric_constant": 13.112, "hse06_gap_between_levels_at_gamma_ev": 0.968, "failures": [], "structure_from_the_learned_potential": {"cubic_cell_side_angstrom": 14.675, "positions_angstrom": {"Ga": [[8.081, 1.151, 2.514], [7.303, 7.109, 10.767], [13.153, 1.562, 4.981], [8.622, 10.974, 9.745], [12.639, 10.049, 8.306], [0.685, 0.33, 2.694], [7.686, 3.278, 6.395], [9.491, 0.619, 5.631], [13.029, 8.626, 2.37], [4.918, 9.647, 13.835], [4.646, 4.868, 8.218], [1.007, 6.903, 0.486], [5.617, 2.261, 10.514], [5.356, 0.777, 13.87], [9.147, 5.364, 13.11], [2.449, 12.391, 14.424], [11.352, 13.646, 1.994], [11.878, 12.244, 10.823], [0.264, 4.642, 6.868], [1.156, 11.034, 9.517], [10.684, 8.611, 5.173], [1.649, 4.202, 2.231], [4.325, 7.116, 2.809], [5.106, 10.453, 8.415], [13.975, 3.191, 9.993], [3.071, 14.12, 11.355]], "Ge": [[10.483, 3.267, 9.125], [2.269, 4.905, 12.136], [4.712, 13.253, 0.022], [2.526, 4.979, 9.532], [10.253, 12.29, 3.814], [10.852, 10.683, 14.526], [6.994, 6.911, 5.701], [5.405, 13.048, 11.342]], "Sb": [[2.444, 7.653, 4.608], [0.763, 13.209, 6.546], [6.485, 11.735, 13.452], [11.047, 2.263, 14.087], [12.944, 5.345, 12.659], [13.217, 6.415, 3.777], [5.031, 3.074, 6.29], [4.246, 1.355, 3.082], [8.068, 8.295, 2.192], [4.522, 13.164, 2.673]], "Te": [[13.917, 4.988, 1.393], [10.72, 11.996, 8.405], [9.72, 7.38, 11.64], [2.178, 1.839, 1.126], [1.15, 1.329, 5.092], [1.075, 13.697, 9.405], [5.361, 9.365, 1.838], [2.349, 9.901, 13.734], [13.619, 10.235, 10.834], [12.342, 1.265, 9.256], [11.547, 7.868, 7.493], [12.894, 1.218, 2.279], [0.508, 7.126, 12.567], [8.042, 9.31, 4.945], [6.596, 12.653, 8.996], [0.117, 3.143, 12.531], [9.764, 11.465, 12.163], [12.643, 5.432, 9.902], [7.519, 13.972, 4.281], [6.786, 4.556, 9.839], [3.55, 13.234, 6.087], [9.388, 0.13, 0.437], [6.475, 5.682, 3.454], [10.019, 4.514, 0.756], [3.411, 9.992, 10.325], [8.763, 5.606, 7.035], [10.456, 6.454, 3.694], [5.24, 7.318, 12.471], [2.047, 4.8, 4.759], [12.511, 3.765, 6.294], [1.404, 2.804, 8.491], [8.658, 1.368, 8.002], [4.687, 7.24, 6.934], [1.047, 8.884, 2.193], [3.594, 2.021, 12.187], [9.326, 2.827, 4.133], [0.358, 10.338, 7.076], [6.1, 2.427, 1.204], [7.335, 8.875, 8.777], [12.281, 14.642, 11.749], [6.822, 5.816, 14.251], [12.763, 12.424, 0.082], [8.877, 11.099, 1.556], [1.154, 6.767, 8.142], [3.354, 5.662, 0.789], [4.303, 10.597, 5.909], [11.809, 8.298, 0.067], [0.959, 13.743, 12.848], [7.093, 0.441, 11.846], [4.8, 1.171, 8.303], [1.635, 12.57, 2.367], [12.318, 10.434, 4.135], [9.483, 3.042, 11.81], [11.843, 14.106, 5.771]]}}, "structure_relaxed_by_dft": {"cubic_cell_side_angstrom": 14.672, "positions_angstrom": {"Ga": [[8.176, 1.089, 2.55], [7.307, 7.186, 10.704], [13.212, 1.65, 5.072], [8.522, 11.104, 9.636], [12.569, 10.085, 8.284], [0.642, 0.45, 2.691], [7.735, 3.178, 6.331], [9.611, 0.547, 5.667], [13.126, 8.689, 2.432], [4.829, 9.584, 13.81], [4.704, 4.854, 8.151], [1.009, 6.977, 0.505], [5.669, 2.33, 10.558], [5.429, 0.755, 13.834], [8.999, 5.331, 13.099], [2.435, 12.519, 14.307], [11.49, 13.714, 2.182], [11.609, 12.198, 10.772], [0.251, 4.72, 6.927], [1.097, 10.997, 9.478], [10.653, 8.596, 5.252], [1.592, 4.249, 2.272], [4.401, 7.092, 2.813], [5.061, 10.365, 8.364], [13.946, 3.196, 10.034], [3.081, 14.156, 11.307]], "Ge": [[10.425, 3.255, 9.184], [2.279, 4.875, 12.183], [4.717, 13.251, 0.003], [2.593, 4.995, 9.555], [10.22, 12.286, 3.861], [11.171, 10.876, 14.416], [6.989, 6.8, 5.635], [5.395, 13.037, 11.271]], "Sb": [[2.49, 7.612, 4.622], [0.775, 13.132, 6.39], [6.418, 11.659, 13.367], [11.034, 2.27, 14.057], [12.995, 5.41, 12.745], [13.239, 6.471, 3.874], [5.08, 3.014, 6.258], [4.26, 1.349, 3.066], [8.373, 8.387, 2.086], [4.483, 13.151, 2.667]], "Te": [[13.883, 5.107, 1.464], [10.679, 12.048, 8.26], [9.628, 7.444, 11.807], [2.164, 1.925, 1.139], [1.198, 1.302, 5.125], [1.033, 13.66, 9.273], [5.455, 9.289, 1.762], [2.271, 10.023, 13.657], [13.512, 10.271, 10.803], [12.304, 1.241, 9.298], [11.413, 7.886, 7.613], [12.872, 1.398, 2.383], [0.553, 7.175, 12.575], [7.995, 9.217, 4.856], [6.438, 12.649, 8.842], [0.114, 3.116, 12.552], [9.54, 11.249, 12.046], [12.532, 5.385, 9.986], [7.569, 13.975, 4.373], [6.855, 4.587, 9.782], [3.618, 13.211, 6.035], [9.522, 0.049, 0.48], [6.427, 5.508, 3.456], [9.859, 4.455, 0.744], [3.372, 9.905, 10.27], [8.79, 5.529, 6.999], [10.466, 6.447, 3.75], [5.147, 7.278, 12.315], [2.082, 4.768, 4.807], [12.506, 3.786, 6.427], [1.379, 2.849, 8.514], [8.672, 1.297, 8.007], [4.698, 7.234, 6.888], [1.122, 8.94, 2.199], [3.638, 2.065, 12.21], [9.455, 2.762, 4.156], [0.298, 10.268, 7.034], [6.187, 2.356, 1.221], [7.357, 8.894, 8.676], [12.098, 14.59, 11.733], [6.552, 5.543, 13.992], [13.178, 12.431, 0.633], [9.051, 11.136, 1.562], [1.092, 6.804, 8.282], [3.32, 5.677, 0.834], [4.342, 10.584, 5.835], [11.806, 8.323, 0.228], [0.881, 13.784, 12.675], [7.132, 0.385, 11.788], [4.738, 1.233, 8.386], [1.522, 12.689, 2.279], [12.286, 10.411, 4.225], [9.429, 3.005, 11.808], [12.018, 14.132, 5.809]]}}, "run_times": ["melt and quench on a learned NEP in LAMMPS, and an anneal on PET-MAD-S 1.6, 6 runs (98 to 102 atoms): 776 to 855 s each on 4 vCPUs (AMD EPYC).", "r²SCAN+rVV10 relaxation in VASP, 6 runs (98 to 102 atoms): 441 to 1,586 s each on 16 vCPUs (AMD EPYC, Intel Xeon).", "r²SCAN response to a field in VASP, 4 runs (98 to 102 atoms): 1,695 to 4,295 s each on 16 vCPUs (AMD EPYC).", "r²SCAN+rVV10 force constants in VASP, 4 runs (98 to 102 atoms): 417 to 850 s each on 16 vCPUs (AMD EPYC, Intel Xeon).", "r²SCAN+rVV10 elastic constants in VASP, 6 runs (98 to 102 atoms): 720 to 964 s each on 16 vCPUs (AMD EPYC, Intel Xeon).", "HSE06 levels in VASP, 4 runs (98 to 102 atoms): 94 to 205 s each on 16 vCPUs (AMD EPYC, Intel Xeon).", "r²SCAN optical spectrum in VASP, 4 runs (98 to 102 atoms): 480 to 799 s each on 16 vCPUs (AMD EPYC)."]}